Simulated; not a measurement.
{"fragment": "HI", "formula": "HI", "covered_by": "PhEt*, 2 in the cell, or 1.3 a nm²", "abbreviations": {"PhEt": "ethylbenzene, C8H10"}, "face": "Ru(0001)", "about": "Part of a network of reactions for the thermal atomic layer deposition of Ru on itself. The slab was cut from the crystal at rev-vdW-DF2's lattice (a = 2.711, c = 4.276 Å), and is 6.4 Å thick, with its lowest 50% of atoms held. In rev-vdW-DF2's tests of this slab with Cl, CO and an adatom, a finer k-mesh than the energies' moved an energy of adsorption by up to 0.01 eV (0.5%), a wider cell (where the site was the same) by 0.01 eV (0.6%), and more held layers by 0.07 eV (3.3%), where the percentages are of those energies' mean size.", "method": "Plane-wave PAW DFT in our DFT code. rev-vdW-DF2 made the structures and vibrations, from starts that learned potentials proposed, and r²SCAN+rVV10, optB88-vdW and RPBE are single points on those structures. optB88-vdW is close kin to rev-vdW-DF2, so their agreement shows little. RPBE has no dispersion, so it binds large fragments too weakly, to the slab and to each other. A star marks what is adsorbed. Energies are electronic, with no zero-point energy unless they say so. PET-MAD ran with D3 dispersion. The slab is Ru100, with its lowest 50 atoms held, in a cell of 1.59 nm² by 25 Å, with a dipole correction. Its k-mesh is 2×2 shifted for structures and 3×3 shifted for energies, which are extrapolated from a Gaussian smearing of 0.2 eV. Each energy had a search for lower electronic states. rev-vdW-DF2's also tested for a magnet, and the other methods have spin only where it found one. In a bond or a structure the slab's atoms are marked (s) and the layer's (l), and z is from the slab's highest atom under the layer alone. Atoms count as bonded within 1.22 times the sum of their covalent radii plus 0.1 Å, and hollows of different stacking aren't told apart. Wavenumbers are with the slab held still, so by the reduced mass the stretch of a bond to one of its atoms is too low, by up to about half where that atom is much the lighter. The layer is held still too, so the stretch of a heavy atom's bond to one of its light atoms can be several times too low. The layer's copies are spectators, and whatever the equation names is added to them. Every structure has that same count, which stay whole on the slab but are arranged anew, and its energy is taken against the layer alone, as its own search arranged it, which needn't be the lowest way. What is added can squeeze the spectators into the rest of a small cell, which can cost more than on a wide face at this coverage. Only a metal atom that is added, bare or in a complex, may bond to spectators, and not if one of its ligands is their like. Any other bond to one counts as another species, and so as another step. Whether such a layer would form, or last at a process's temperature, isn't tested here.", "the_layer_alone_in_rev-vdW-DF2": {"copies_by_their_bonds": {"C to 1 Ru (×5)": 2}}, "known_errors": ["Against 9 binding energies of H, O and small molecules on Ru, Rh and Ir, derived from measurements, the mean absolute error was 0.33 eV (29% of the mean size) in rev-vdW-DF2, 0.49 (43%) in r²SCAN+rVV10, 0.33 (29%) in optB88-vdW and 0.29 (25%) in RPBE. In rev-vdW-DF2, all of them were too strong. RPBE's error is mostly that of NH₃ and two alkanes, which it binds too weakly or not at all. In rev-vdW-DF2, 7 differences between them of over 0.2 eV (0.61 on average) were 25% off, and 100% had the right sign. So rev-vdW-DF2 missed our pass mark (0.2 eV and 25%, with differences under 50% off and 85% right in sign). Trends between faces are barely tested. No measured case had a halogen, a precursor or a large ligand, or was on Mo or a compound.", "That check is of clean faces. Among spectators only two values were checked, water's binding among O on Ru and CO's barrier to burning among O on Rh (with 0.44 of a layer, against the measured 0.5), and the mean absolute error was 0.18 eV (20% of the mean size) in rev-vdW-DF2, 0.33 (37%) in r²SCAN+rVV10, 0.18 (21%) in optB88-vdW and 0.27 (30%) in RPBE. These are too few for a pass.", "A lower arrangement may exist. A fragment that is no step's reactant has seldom had such a start.", "Of 161 random states and tops on covered faces, a search twice as long from another seed found one lower by over 0.1 eV for 29 (18%), by 1.12 eV at most, and only a higher one for 25. It found one for 1 of the 2 that had none.", "In 14 random cases with no spin in the narrower cells, VASP's r²SCAN+rVV10 gave the saddles' heights over their two ends within 0.008 eV of this program's on average (1.0% of their mean size), and 0.04 eV at worst."], "search": "The learned potential PET-MAD relaxed 69 starts, and then 32 changes to the lowest. Some were set aside, as it broke up (19 starts). Another learned potential relaxed the lowest again. DFT relaxed 4 of the proposed structures.", "reaction": "HI(g) → HI*", "its_energy_eV": {"covered": {"rev-vdW-DF2": -0.79, "r²SCAN+rVV10": -0.9, "optB88-vdW": -0.76, "RPBE": -0.01, "range": "0.89 eV, 145% of their mean size (0.14 eV without RPBE)", "signs": "too near zero to tell"}, "clean": {"rev-vdW-DF2": -0.78, "r²SCAN+rVV10": -0.9, "optB88-vdW": -0.77, "RPBE": -0.17}}, "rise_from_the_clean_face_eV": {"rev-vdW-DF2": -0.02, "r²SCAN+rVV10": 0.0, "optB88-vdW": 0.01, "RPBE": 0.16, "range": "0.18 eV, of values near zero (0.03 eV without RPBE)", "signs": "too near zero to tell"}, "in_rev-vdW-DF2": {"bonded": "I to 3 Ru", "bonded_on_the_clean_face": "I to 1 Ru", "bonds_to_the_slab_Å": {"I1–Ru(s)": [2.73, 2.73, 3.06]}, "own_bonds_Å": {"I1–H2": 1.79}, "bader_charge_e": -0.05, "bader_charges_e": {"I1": 0.12, "H2": -0.17}, "work_function_eV": {"the_layer_alone": 3.92, "with_it": 3.83}, "wavenumbers_cm-1": "53 57 106 278 439 1251", "to_the_nearest_spectators_Å": ["H2–H(l) 2.12", "I1–H(l) 3.33"], "structure_Å": "I1 0.00 0.00 2.28; H2 -1.28 -0.74 3.29; Ru(s) 1.69 0.98 -0.07; Ru(s) 0.28 -1.38 -0.06; Ru(s) -1.08 0.97 -0.04; H(l) -2.97 -1.58 2.32; H(l) 1.64 -2.89 2.53"}, "notes": ["Some of the clean face's values are from a cell of another width."], "doubts": ["Some of these results are doubtful; see the notes after them."], "notes_on_the_results": {"doubts": ["In rev-vdW-DF2 2 of 3 starts of HI* on the clean face didn't stay as they were. The lowest of those became H* + I*, 2.30 eV below the given state, which may be short-lived."]}, "run_times": ["a search for a fragment's layers with the learned potential PET-MAD (208 atoms): 3,954 s on 16 vCPUs (AMD EPYC).", "anneals by molecular dynamics, and relaxations with a learned potential, and not DFT (136 atoms): 114 s on one shared H100.", "relaxations with a learned potential, and not DFT, 2 runs (136 to 138 atoms): 1 to 2 s each on one shared H100.", "rev-vdW-DF2 relaxation of a slab in our DFT code, 8 runs (136 to 138 atoms): 252 to 528 s each on 16 vCPUs (AMD EPYC, Intel Xeon).", "rev-vdW-DF2 single point on a slab in our DFT code, with a search for lower electronic states, 3 runs (136 to 138 atoms): 80 to 1,136 s each on 16 vCPUs (AMD EPYC, Intel Xeon).", "a search for a fragment's poses with the learned potential PET-MAD (102 atoms): 327 s on 16 vCPUs (Intel Xeon).", "a search for a fragment's poses among spectators with the learned potential PET-MAD (138 atoms): 938 s on 16 vCPUs (Intel Xeon).", "r²SCAN+rVV10 single point on a slab in our DFT code, with a search for lower electronic states, 2 runs (136 to 138 atoms): 437 to 458 s each on 16 vCPUs (AMD EPYC).", "optB88-vdW single point on a slab in our DFT code, with a search for lower electronic states, 2 runs (136 to 138 atoms): 120 to 132 s each on 16 vCPUs (AMD EPYC).", "RPBE single point on a slab in our DFT code, with a search for lower electronic states, 2 runs (136 to 138 atoms): 75 to 109 s each on 16 vCPUs (AMD EPYC).", "rev-vdW-DF2 force constants of an adsorbate by finite differences in our DFT code (138 atoms): 1,515 s on 16 vCPUs (Intel Xeon)."]}